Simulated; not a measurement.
{"formula": "SrTiO3", "space_group": "Pm-3m", "property": "the elastic constants, and the bulk, shear and Young's moduli", "method": {"name": "small strains, starting from the crystal as relaxed in BEEF-vdW", "program": "VASP 6.6.1", "run_in": "BEEF-vdW", "as_run": ["VASP strained the relaxed crystal, in BEEF-vdW."], "in_general": "The cell is strained slightly along each independent direction, its atoms are relaxed, and the elastic constants are read from the stresses, in the ground state's own method and magnetic order. The moduli are Hill's means for a dense polycrystal at 0 K. They say how a perfect crystal gives at first, and nothing of when it yields or breaks. Our DFT code, VASP or ABINIT gives the forces and stresses, and our own scripts fit the constants to them. Outside our DFT code they also relax the atoms, and they correct VASP's stress for its cutoff."}, "notes": ["VASP strained the relaxed crystal, in BEEF-vdW."], "values": {"bulk_modulus_in_GPa": 163, "shear_modulus_in_GPa": 108, "Young's_modulus_in_GPa": 265}, "structure": {"cell": {"a": 3.949}, "sites": [["Sr", "1a", 0, 0, 0], ["Ti", "1b", 0.5, 0.5, 0.5], ["O", "3c", 0, 0.5, 0.5]], "relaxed_in": "BEEF-vdW", "starting_structure": "a measured one from the Crystallography Open Database"}, "notes_on_the_results": {"notes": ["Elastic constants in GPa (atoms relaxed under strains of about 1%): C₁₁ = 301, C₁₂ = 94.1, C₄₄ = 111.", "A polycrystal, by Hill's mean: bulk modulus 163 GPa, shear modulus 108 GPa, Young's modulus 265 GPa, Poisson's ratio 0.23."]}, "run_times": {"this_calculation": ["The learned potential PET-OMat, finite-difference Hessian to precondition DFT's relaxation, 2 runs (5 atoms): 1 s each on 4 vCPUs (AMD EPYC).", "VASP, BEEF-vdW relaxation in a fixed cell for the elastic constants, 2 runs (5 atoms, 500 k-points, 1 step): 42 to 45 s each on 16 vCPUs (AMD EPYC).", "Together these used 23 vCPU-minutes."]}}